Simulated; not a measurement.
{"material": "amorphous P₂Si₂O₉ on Si", "family": "amorphous insulators on silicon, germanium and other cubic channels", "design": {"channel": "Si", "host": "P", "guest": "Si", "share": 0.5, "nitrogen": 0}, "what": "one periodic stack of amorphous P₂Si₂O₉ and Si(001), with two interfaces", "formula": "O106P20Si108", "method": "A stack is periodic, with two abrupt interfaces on Si(001), and has no native oxide, interlayer, hydrogen or fixed charge. The insulator has just enough extra anions to take the electrons of the faces' cut bonds. The insulator was melted and quenched between the faces by the learned potential PET-MAD, with every mass set to 25 u, under restraints that keep the channel whole, its back bonds free of anions, the anions apart and the film unpolarised. Then r²SCAN relaxed it for up to about eight steps at one k-point, with the channel's inner planes held, and lined up the two sides by the potentials at their atoms. The insulator's edges are medians over 6 cells of the glass alone, which PET-MAD quenched and r²SCAN relaxed. They are from PBE0 with 1/ε∞ of exact exchange, in one snapshot of PET-MAD's zero-point and 300 K vibrations. The channel's edges are HSE06's at r²SCAN's lattice, with the valence edge raised as spin–orbit coupling raises r²SCAN's. The code is our DFT code, but for the channel's lattice and spin–orbit shift and the glass's ε∞, which are VASP's.", "check_against_measurements": {"summary": "This method failed its check, against internal photoemission from one group on 12 channels and photoemission from seven groups on silicon. Between channels, a change in the insulator's conduction edge over the channel's valence edge was 0.68 eV off (root mean square), where 0.5 was allowed and predicting no change gives 0.70. A change of insulator was 0.69 eV off for electrons, against 0.64, and 0.87 for holes, against 0.92. Without silica, both were about twice as far off as predicting no change. Against internal photoemission, the conduction edges of insulators other than silica lay 0.5 eV too low on silicon, on average, and 0.5 eV too high on germanium. Barriers for holes were 0.7 eV too high on average, and Al₂O₃'s and HfO₂'s on silicon 0.9 to 2.3 eV too high. Nine of the alloy channels weren't compared, SiGe among them. The channel's gap, which the barrier for electrons subtracts, is unchecked, as are the density, the permittivity and the bonds.", "properties": {}}, "caveats": ["The potential feels no long-range field, and it sets where the ions near the interface end up, and so the interface's dipole. Melting eight pairs again in r²SCAN moved their mean barriers by up to 0.7 eV, and the standard errors leave that out.", "A stack has a gap if r²SCAN gives it over 0.3 eV at its one k-point. The others are averaged in, and the mean is unsound if they are the majority.", "By our own rule, a cell is partly crystallised if its cations' strongest Bragg peak is over half a perfect crystal's. Glassy ones have 0.15 to 0.4 of it, and some lie between.", "The hybrid's gaps of these glasses can miss those of real films by about 2 eV either way. Silica's is 9.9 eV against a measured 8.9 (Afanas'ev and Stesmans, 2000)."], "against_photoemission": "This very pair wasn't compared. In the check's Si₀.₆Hf₀.₄O₂ on Si, the insulator's conduction edge over the channel's valence edge is 0.28 eV above one group's measured value, and the barrier for holes is 1.22 eV above one group's measured value. In the check's SiO₂ on Si, the insulator's conduction edge over the channel's valence edge is 0.11 eV below the median of 3 series of measurements (whose values span 0.2 eV), and the barrier for holes is 1.13 eV above the median of 5 series of measurements (whose values span 0.5 eV). This design may miss by another amount.", "this_stack": {"electron_barrier_ev": 3.591, "hole_barrier_ev": 4.496, "r2scan_gap_at_one_k_point_ev": 0.086}, "mean_of_all_stacks": {"electron_barrier_ev": 2.805, "hole_barrier_ev": 5.279, "percent_with_a_gap": 60.0}, "partly_crystallised": false, "strongest_bragg_peak_of_the_cations": 0.234, "mean_atom_of_the_channel_faces": {"bonds_to_insulator_anions": 2.25, "bonds_to_insulator_cations": 0.0, "bonds_along_the_face": 0.0, "share_with_under_four_bonds": 0.0}, "largest_force_left_ev_angstrom": 0.295, "quench_ps": 13.8, "structure_from_learned_potential": {"lattice_angstrom": [[10.88, 0.0, 0.0], [0.0, 10.88, 0.0], [0.0, 0.0, 34.551]], "sites_fractional": [["Si", 0.9661, 0.9853, 0.3952], ["Si", 0.2805, 0.2724, 0.3922], ["Si", 0.0211, 0.5336, 0.3913], ["Si", 0.2246, 0.739, 0.3905], ["Si", 0.5175, 0.028, 0.3848], ["Si", 0.7049, 0.2457, 0.4036], ["Si", 0.4771, 0.4839, 0.389], ["Si", 0.7391, 0.8075, 0.4106], ["Si", 0.1244, 0.3755, 0.3561], ["Si", 0.3775, 0.1379, 0.3486], ["Si", 0.1134, 0.8823, 0.354], ["Si", 0.3684, 0.6283, 0.3528], ["Si", 0.6291, 0.3765, 0.354], ["Si", 0.86, 0.1303, 0.3564], ["Si", 0.6275, 0.8704, 0.3544], ["Si", 0.8678, 0.6404, 0.3567], ["Si", 0.9968, 0.247, 0.3173], ["Si", 0.2482, 0.0014, 0.3151], ["Si", 0.9975, 0.7489, 0.3148], ["Si", 0.2464, 0.4975, 0.3144], ["Si", 0.5068, 0.2581, 0.3123], ["Si", 0.7516, 0.9993, 0.3152], ["Si", 0.5001, 0.7487, 0.3151], ["Si", 0.7563, 0.5052, 0.3163], ["Si", 0.125, 0.125, 0.2755], ["Si", 0.375, 0.375, 0.2755], ["Si", 0.125, 0.625, 0.2755], ["Si", 0.375, 0.875, 0.2755], ["Si", 0.625, 0.125, 0.2755], ["Si", 0.875, 0.375, 0.2755], ["Si", 0.625, 0.625, 0.2755], ["Si", 0.875, 0.875, 0.2755], ["Si", 0.0, 0.0, 0.2362], ["Si", 0.25, 0.25, 0.2362], ["Si", 0.0, 0.5, 0.2362], ["Si", 0.25, 0.75, 0.2362], ["Si", 0.5, 0.0, 0.2362], ["Si", 0.75, 0.25, 0.2362], ["Si", 0.5, 0.5, 0.2362], ["Si", 0.75, 0.75, 0.2362], ["Si", 0.125, 0.375, 0.1968], ["Si", 0.375, 0.125, 0.1968], ["Si", 0.125, 0.875, 0.1968], ["Si", 0.375, 0.625, 0.1968], ["Si", 0.625, 0.375, 0.1968], ["Si", 0.875, 0.125, 0.1968], ["Si", 0.625, 0.875, 0.1968], ["Si", 0.875, 0.625, 0.1968], ["Si", 0.0, 0.25, 0.1574], ["Si", 0.25, 0.0, 0.1574], ["Si", 0.0, 0.75, 0.1574], ["Si", 0.25, 0.5, 0.1574], ["Si", 0.5, 0.25, 0.1574], ["Si", 0.75, 0.0, 0.1574], ["Si", 0.5, 0.75, 0.1574], ["Si", 0.75, 0.5, 0.1574], ["Si", 0.125, 0.125, 0.1181], ["Si", 0.375, 0.375, 0.1181], ["Si", 0.125, 0.625, 0.1181], ["Si", 0.375, 0.875, 0.1181], ["Si", 0.625, 0.125, 0.1181], ["Si", 0.875, 0.375, 0.1181], ["Si", 0.625, 0.625, 0.1181], ["Si", 0.875, 0.875, 0.1181], ["Si", 0.9998, 0.0015, 0.0776], ["Si", 0.2551, 0.2433, 0.0816], ["Si", 0.9967, 0.5017, 0.0785], ["Si", 0.2429, 0.7553, 0.0766], ["Si", 0.4957, 0.0039, 0.0781], ["Si", 0.7479, 0.2519, 0.0776], ["Si", 0.4949, 0.5089, 0.0768], ["Si", 0.7449, 0.747, 0.0753], ["Si", 0.1279, 0.3676, 0.046], ["Si", 0.3531, 0.1098, 0.0395], ["Si", 0.1225, 0.8828, 0.035], ["Si", 0.3673, 0.6366, 0.0351], ["Si", 0.6151, 0.373, 0.0389], ["Si", 0.8766, 0.1304, 0.038], ["Si", 0.6103, 0.8773, 0.0364], ["Si", 0.8721, 0.614, 0.0346], ["Si", 0.0384, 0.2288, 0.0022], ["Si", 0.223, 0.9968, 0.9797], ["Si", 0.9661, 0.7755, 0.9981], ["Si", 0.2555, 0.4779, 0.0047], ["Si", 0.4525, 0.2686, 0.0073], ["Si", 0.7623, 0.9864, 0.0021], ["Si", 0.4508, 0.7958, 0.9933], ["Si", 0.7361, 0.4876, 0.9952], ["O", 0.3042, 0.0904, 0.9454], ["P", 0.6297, 0.6024, 0.457], ["Si", 0.2154, 0.466, 0.8192], ["Si", 0.6233, 0.349, 0.4841], ["O", 0.6408, 0.5974, 0.8356], ["O", 0.6329, 0.9113, 0.5212], ["O", 0.7669, 0.4014, 0.9564], ["Si", 0.0564, 0.411, 0.5917], ["P", 0.8324, 0.2, 0.5119], ["O", 0.3188, 0.5365, 0.7957], ["O", 0.2875, 0.7721, 0.8372], ["O", 0.8521, 0.1226, 0.708], ["O", 0.8977, 0.3512, 0.4887], ["O", 0.1273, 0.6336, 0.4044], ["P", 0.77, 0.3367, 0.9157], ["Si", 0.5619, 0.21, 0.6013], ["P", 0.264, 0.6891, 0.7114], ["O", 0.3475, 0.8942, 0.9806], ["O", 0.7106, 0.0524, 0.9625], ["P", 0.4304, 0.2464, 0.5246], ["O", 0.6524, 0.4222, 0.7908], ["O", 0.2531, 0.1898, 0.4301], ["Si", 0.8771, 0.1004, 0.8026], ["O", 0.2095, 0.0873, 0.5708], ["O", 0.3159, 0.5549, 0.5665], ["O", 0.1351, 0.3847, 0.7889], ["O", 0.871, 0.8776, 0.4113], ["O", 0.8845, 0.2746, 0.9056], ["Si", 0.2898, 0.8079, 0.6331], ["Si", 0.0009, 0.3303, 0.7984], ["O", 0.1241, 0.1185, 0.9868], ["Si", 0.0459, 0.8472, 0.9228], ["O", 0.48, 0.2647, 0.5664], ["P", 0.2084, 0.5679, 0.5914], ["O", 0.6756, 0.6639, 0.9079], ["O", 0.6502, 0.8767, 0.4437], ["P", 0.2538, 0.2692, 0.8788], ["O", 0.176, 0.4521, 0.6196], ["O", 0.7879, 0.8226, 0.853], ["O", 0.2897, 0.7969, 0.4307], ["O", 0.4919, 0.216, 0.9631], ["O", 0.4899, 0.2426, 0.6418], ["O", 0.7625, 0.621, 0.7717], ["O", 0.5774, 0.0625, 0.5989], ["P", 0.6557, 0.5706, 0.7911], ["O", 0.1048, 0.7896, 0.8825], ["O", 0.1771, 0.5059, 0.9653], ["Si", 0.5379, 0.9314, 0.6222], ["O", 0.2397, 0.9941, 0.4655], ["O", 0.4504, 0.023, 0.6573], ["O", 0.0755, 0.549, 0.5704], ["O", 0.6997, 0.2756, 0.5159], ["O", 0.5124, 0.7486, 0.9509], ["O", 0.8022, 0.9635, 0.5653], ["P", 0.889, 0.9837, 0.7247], ["O", 0.3167, 0.7466, 0.7514], ["P", 0.1407, 0.0452, 0.6098], ["O", 0.6627, 0.24, 0.914], ["O", 0.3588, 0.3755, 0.9927], ["O", 0.1337, 0.6646, 0.7064], ["O", 0.9653, 0.3823, 0.841], ["O", 0.5143, 0.0589, 0.9146], ["P", 0.4824, 0.146, 0.676], ["O", 0.8241, 0.1222, 0.4764], ["O", 0.4176, 0.8439, 0.613], ["O", 0.2857, 0.3796, 0.8514], ["P", 0.757, 0.8373, 0.667], ["O", 0.6241, 0.8426, 0.5897], ["O", 0.1208, 0.5585, 0.843], ["O", 0.1163, 0.1487, 0.5012], ["O", 0.2086, 0.6932, 0.6145], ["O", 0.875, 0.5991, 0.8608], ["O", 0.9266, 0.9226, 0.9053], ["Si", 0.7323, 0.5817, 0.8726], ["O", 0.7828, 0.9005, 0.709], ["O", 0.0511, 0.2616, 0.441], ["O", 0.8964, 0.026, 0.8422], ["O", 0.1842, 0.3241, 0.9137], ["O", 0.3784, 0.3816, 0.4042], ["O", 0.3538, 0.5704, 0.7172], ["P", 0.7435, 0.2078, 0.6981], ["O", 0.207, 0.9315, 0.6268], ["O", 0.4834, 0.3598, 0.5008], ["O", 0.7238, 0.4363, 0.8863], ["O", 0.388, 0.2422, 0.898], ["P", 0.5794, 0.626, 0.9407], ["O", 0.8417, 0.3078, 0.4171], ["O", 0.688, 0.2907, 0.6003], ["O", 0.7325, 0.6632, 0.4328], ["O", 0.4278, 0.1896, 0.7115], ["O", 0.5307, 0.6113, 0.7726], ["O", 0.0222, 0.9836, 0.5915], ["O", 0.9984, 0.1817, 0.7955], ["O", 0.8579, 0.8781, 0.9892], ["P", 0.2362, 0.7365, 0.8744], ["O", 0.6389, 0.129, 0.6822], ["Si", 0.9927, 0.5093, 0.864], ["Si", 0.8206, 0.2808, 0.621], ["P", 0.3404, 0.9171, 0.4497], ["P", 0.8331, 0.9343, 0.8712], ["O", 0.7748, 0.7411, 0.542], ["P", 0.4185, 0.15, 0.9314], ["Si", 0.7517, 0.3227, 0.7756], ["O", 0.6267, 0.8887, 0.6592], ["O", 0.0825, 0.298, 0.5622], ["Si", 0.1378, 0.1288, 0.4547], ["O", 0.846, 0.9145, 0.64], ["O", 0.7752, 0.706, 0.6657], ["O", 0.2924, 0.2802, 0.5285], ["O", 0.6764, 0.4933, 0.48], ["O", 0.506, 0.5182, 0.931], ["O", 0.6636, 0.6093, 0.9776], ["O", 0.6284, 0.1136, 0.4007], ["Si", 0.1718, 0.2005, 0.5413], ["O", 0.0487, 0.0357, 0.4304], ["O", 0.8621, 0.1417, 0.6148], ["Si", 0.095, 0.4131, 0.9395], ["O", 0.4309, 0.8762, 0.4813], ["O", 0.9777, 0.4764, 0.434], ["O", 0.1429, 0.9329, 0.9434], ["O", 0.7269, 0.0172, 0.8871], ["O", 0.0034, 0.7407, 0.9528], ["O", 0.4566, 0.1286, 0.5058], ["O", 0.5738, 0.6949, 0.4852], ["O", 0.8895, 0.3742, 0.7697], ["Si", 0.8798, 0.0006, 0.6036], ["Si", 0.5788, 0.8475, 0.4835], ["O", 0.3201, 0.7711, 0.6778], ["O", 0.9209, 0.3828, 0.6091], ["O", 0.0127, 0.3278, 0.9672], ["O", 0.6242, 0.2998, 0.4407], ["O", 0.4187, 0.9798, 0.4185], ["O", 0.2005, 0.163, 0.8597], ["O", 0.2889, 0.6666, 0.9062], ["O", 0.7597, 0.1959, 0.8008], ["P", 0.9413, 0.344, 0.4475], ["Si", 0.6618, 0.0918, 0.9212], ["O", 0.8552, 0.9988, 0.7682], ["Si", 0.3856, 0.6142, 0.7625], ["O", 0.6986, 0.2823, 0.7326], ["O", 0.0137, 0.957, 0.7133], ["O", 0.1193, 0.1485, 0.6358], ["P", 0.713, 0.8518, 0.5558], ["O", 0.7926, 0.299, 0.6681], ["O", 0.0172, 0.495, 0.9095], ["O", 0.5285, 0.56, 0.4286]]}, "structure_after_r2scan": {"lattice_angstrom": [[10.88, 0.0, 0.0], [0.0, 10.88, 0.0], [0.0, 0.0, 34.551]], "sites_fractional": [["Si", 0.9721, 0.9729, 0.3957], ["Si", 0.2844, 0.2705, 0.3925], ["Si", 0.0356, 0.5291, 0.3941], ["Si", 0.2317, 0.7373, 0.3914], ["Si", 0.5187, 0.027, 0.3859], ["Si", 0.72, 0.2335, 0.406], ["Si", 0.4796, 0.478, 0.3894], ["Si", 0.7348, 0.8143, 0.4138], ["Si", 0.1288, 0.3735, 0.3554], ["Si", 0.3785, 0.1349, 0.3488], ["Si", 0.1189, 0.8775, 0.3545], ["Si", 0.3731, 0.6258, 0.3537], ["Si", 0.6324, 0.3679, 0.3564], ["Si", 0.8645, 0.1265, 0.3611], ["Si", 0.6294, 0.8684, 0.3552], ["Si", 0.8825, 0.6199, 0.3544], ["Si", 0.9953, 0.2456, 0.3182], ["Si", 0.248, 0.0005, 0.315], ["Si", 0.999, 0.7489, 0.315], ["Si", 0.2484, 0.4992, 0.3146], ["Si", 0.5073, 0.2579, 0.313], ["Si", 0.7537, 0.0013, 0.3168], ["Si", 0.5011, 0.7482, 0.3155], ["Si", 0.7505, 0.499, 0.3166], ["Si", 0.125, 0.125, 0.2755], ["Si", 0.375, 0.375, 0.2755], ["Si", 0.125, 0.625, 0.2755], ["Si", 0.375, 0.875, 0.2755], ["Si", 0.625, 0.125, 0.2755], ["Si", 0.875, 0.375, 0.2755], ["Si", 0.625, 0.625, 0.2755], ["Si", 0.875, 0.875, 0.2755], ["Si", 0.0, 0.0, 0.2362], ["Si", 0.25, 0.25, 0.2362], ["Si", 0.0, 0.5, 0.2362], ["Si", 0.25, 0.75, 0.2362], ["Si", 0.5, 0.0, 0.2362], ["Si", 0.75, 0.25, 0.2362], ["Si", 0.5, 0.5, 0.2362], ["Si", 0.75, 0.75, 0.2362], ["Si", 0.125, 0.375, 0.1968], ["Si", 0.375, 0.125, 0.1968], ["Si", 0.125, 0.875, 0.1968], ["Si", 0.375, 0.625, 0.1968], ["Si", 0.625, 0.375, 0.1968], ["Si", 0.875, 0.125, 0.1968], ["Si", 0.625, 0.875, 0.1968], ["Si", 0.875, 0.625, 0.1968], ["Si", 0.0, 0.25, 0.1574], ["Si", 0.25, 0.0, 0.1574], ["Si", 0.0, 0.75, 0.1574], ["Si", 0.25, 0.5, 0.1574], ["Si", 0.5, 0.25, 0.1574], ["Si", 0.75, 0.0, 0.1574], ["Si", 0.5, 0.75, 0.1574], ["Si", 0.75, 0.5, 0.1574], ["Si", 0.125, 0.125, 0.1181], ["Si", 0.375, 0.375, 0.1181], ["Si", 0.125, 0.625, 0.1181], ["Si", 0.375, 0.875, 0.1181], ["Si", 0.625, 0.125, 0.1181], ["Si", 0.875, 0.375, 0.1181], ["Si", 0.625, 0.625, 0.1181], ["Si", 0.875, 0.875, 0.1181], ["Si", 0.0006, 0.002, 0.078], ["Si", 0.2562, 0.2423, 0.082], ["Si", 0.9976, 0.5013, 0.0797], ["Si", 0.2449, 0.7548, 0.0777], ["Si", 0.4975, 0.0023, 0.0786], ["Si", 0.7489, 0.2522, 0.0779], ["Si", 0.4975, 0.507, 0.0775], ["Si", 0.747, 0.7451, 0.076], ["Si", 0.1295, 0.3701, 0.0479], ["Si", 0.3576, 0.1099, 0.0395], ["Si", 0.1248, 0.8809, 0.0367], ["Si", 0.3724, 0.6369, 0.037], ["Si", 0.6178, 0.3732, 0.0386], ["Si", 0.8807, 0.1344, 0.0383], ["Si", 0.6155, 0.8767, 0.0378], ["Si", 0.8763, 0.613, 0.0356], ["Si", 0.046, 0.2315, 0.0037], ["Si", 0.232, 0.9968, 0.9848], ["Si", 0.9705, 0.7747, 0.0007], ["Si", 0.2578, 0.4819, 0.0079], ["Si", 0.4543, 0.2713, 0.008], ["Si", 0.7676, 0.9868, 0.0047], ["Si", 0.4589, 0.7933, 0.9961], ["Si", 0.7421, 0.4885, 0.9967], ["O", 0.3124, 0.0849, 0.9467], ["P", 0.6325, 0.5995, 0.4563], ["Si", 0.231, 0.4724, 0.8218], ["Si", 0.6322, 0.3462, 0.4832], ["O", 0.653, 0.5874, 0.835], ["O", 0.6307, 0.8919, 0.5267], ["O", 0.7814, 0.4006, 0.9589], ["Si", 0.0698, 0.3971, 0.5898], ["P", 0.8375, 0.1865, 0.5014], ["O", 0.3369, 0.5469, 0.8003], ["O", 0.289, 0.7906, 0.8385], ["O", 0.8763, 0.1176, 0.7098], ["O", 0.9179, 0.3313, 0.4879], ["O", 0.1337, 0.635, 0.4068], ["P", 0.7808, 0.3378, 0.9177], ["Si", 0.5762, 0.1822, 0.6004], ["P", 0.275, 0.6924, 0.7159], ["O", 0.3553, 0.8916, 0.9845], ["O", 0.716, 0.0482, 0.9644], ["P", 0.4468, 0.2287, 0.5229], ["O", 0.6782, 0.4154, 0.7892], ["O", 0.2542, 0.1879, 0.4304], ["Si", 0.9029, 0.0977, 0.8026], ["O", 0.2185, 0.0678, 0.566], ["O", 0.3423, 0.5253, 0.5719], ["O", 0.1565, 0.388, 0.7911], ["O", 0.8733, 0.8675, 0.4123], ["O", 0.8947, 0.2779, 0.9061], ["Si", 0.3101, 0.7881, 0.6332], ["Si", 0.0223, 0.331, 0.799], ["O", 0.1326, 0.1205, 0.9901], ["Si", 0.0547, 0.8498, 0.9261], ["O", 0.4875, 0.2301, 0.5664], ["P", 0.2289, 0.5451, 0.5933], ["O", 0.6751, 0.6635, 0.9073], ["O", 0.6565, 0.8806, 0.449], ["P", 0.2612, 0.279, 0.8821], ["O", 0.1827, 0.4335, 0.621], ["O", 0.8011, 0.8248, 0.8565], ["O", 0.2922, 0.7954, 0.4325], ["O", 0.4921, 0.2206, 0.9635], ["O", 0.5068, 0.2156, 0.6416], ["O", 0.7809, 0.6215, 0.7731], ["O", 0.5987, 0.0353, 0.6008], ["P", 0.6751, 0.5632, 0.7907], ["O", 0.1139, 0.789, 0.8865], ["O", 0.1764, 0.5166, 0.9695], ["Si", 0.5642, 0.9045, 0.6255], ["O", 0.2481, 0.9951, 0.4676], ["O", 0.4779, 0.9961, 0.6603], ["O", 0.1011, 0.5337, 0.5692], ["O", 0.7172, 0.2718, 0.5131], ["O", 0.5195, 0.7479, 0.9533], ["O", 0.8189, 0.9387, 0.564], ["P", 0.9214, 0.9794, 0.7248], ["O", 0.3463, 0.7491, 0.7531], ["P", 0.1593, 0.0221, 0.6057], ["O", 0.6741, 0.2407, 0.9179], ["O", 0.3567, 0.3765, 0.9952], ["O", 0.1424, 0.6804, 0.7171], ["O", 0.9764, 0.3865, 0.8402], ["O", 0.5251, 0.0585, 0.9166], ["P", 0.5055, 0.1231, 0.6767], ["O", 0.8112, 0.1347, 0.4612], ["O", 0.4453, 0.8143, 0.617], ["O", 0.2997, 0.3877, 0.8548], ["P", 0.7896, 0.8277, 0.6686], ["O", 0.6537, 0.8157, 0.5941], ["O", 0.1314, 0.563, 0.844], ["O", 0.1149, 0.1485, 0.4986], ["O", 0.2301, 0.6705, 0.6164], ["O", 0.8832, 0.5982, 0.8635], ["O", 0.939, 0.9293, 0.9076], ["Si", 0.7395, 0.5798, 0.8736], ["O", 0.8147, 0.8946, 0.7103], ["O", 0.0414, 0.2398, 0.4341], ["O", 0.9105, 0.027, 0.8432], ["O", 0.2146, 0.339, 0.9199], ["O", 0.3789, 0.3799, 0.4063], ["O", 0.3537, 0.5655, 0.721], ["P", 0.7675, 0.197, 0.6964], ["O", 0.2352, 0.911, 0.6205], ["O", 0.4975, 0.3515, 0.5045], ["O", 0.7295, 0.4372, 0.8893], ["O", 0.3944, 0.2307, 0.8967], ["P", 0.5859, 0.626, 0.9419], ["O", 0.8397, 0.3396, 0.4176], ["O", 0.6995, 0.2664, 0.5986], ["O", 0.7327, 0.6659, 0.4323], ["O", 0.4503, 0.1674, 0.7121], ["O", 0.5489, 0.5971, 0.7713], ["O", 0.0402, 0.9551, 0.5903], ["O", 0.0229, 0.1821, 0.7978], ["O", 0.8635, 0.8786, 0.9927], ["P", 0.2435, 0.7405, 0.8747], ["O", 0.6633, 0.1131, 0.6831], ["Si", 0.0033, 0.5111, 0.8645], ["Si", 0.8362, 0.2636, 0.6162], ["P", 0.3449, 0.9144, 0.4511], ["P", 0.8469, 0.9388, 0.8731], ["O", 0.7823, 0.7201, 0.5396], ["P", 0.4245, 0.1465, 0.9323], ["Si", 0.7775, 0.3178, 0.7726], ["O", 0.6529, 0.8626, 0.663], ["O", 0.0999, 0.2826, 0.562], ["Si", 0.1394, 0.1197, 0.4527], ["O", 0.862, 0.917, 0.6406], ["O", 0.8251, 0.7, 0.6676], ["O", 0.3075, 0.2573, 0.526], ["O", 0.6834, 0.4921, 0.4796], ["O", 0.5122, 0.5161, 0.9351], ["O", 0.6777, 0.6119, 0.9773], ["O", 0.6271, 0.1084, 0.4034], ["Si", 0.182, 0.186, 0.5382], ["O", 0.0549, 0.0146, 0.4323], ["O", 0.8879, 0.1293, 0.6077], ["Si", 0.1075, 0.4188, 0.9417], ["O", 0.4319, 0.8713, 0.4838], ["O", 0.0071, 0.4694, 0.4378], ["O", 0.1505, 0.9324, 0.9481], ["O", 0.7416, 0.0238, 0.8886], ["O", 0.007, 0.7426, 0.9552], ["O", 0.4814, 0.118, 0.5017], ["O", 0.5756, 0.6893, 0.4853], ["O", 0.9151, 0.37, 0.768], ["Si", 0.8984, 0.9844, 0.6006], ["Si", 0.5786, 0.8417, 0.4865], ["O", 0.326, 0.7632, 0.6795], ["O", 0.9313, 0.3718, 0.6052], ["O", 0.0252, 0.3272, 0.9675], ["O", 0.6262, 0.2974, 0.4403], ["O", 0.4257, 0.9749, 0.4205], ["O", 0.1855, 0.185, 0.8643], ["O", 0.3029, 0.6636, 0.9037], ["O", 0.7839, 0.1898, 0.7972], ["P", 0.9507, 0.3395, 0.4452], ["Si", 0.6721, 0.0921, 0.9231], ["O", 0.8946, 0.9916, 0.7688], ["Si", 0.4031, 0.6116, 0.7643], ["O", 0.7251, 0.2819, 0.7289], ["O", 0.045, 0.9572, 0.7117], ["O", 0.1411, 0.121, 0.6335], ["P", 0.7255, 0.8291, 0.5563], ["O", 0.8159, 0.279, 0.6639], ["O", 0.0316, 0.4933, 0.9097], ["O", 0.5299, 0.5554, 0.4293]]}, "definitions": "The barrier for holes is the channel's valence edge less the insulator's, and that for electrons is the insulator's conduction edge less the channel's. By our own rule, the glass's valence edge passes over one filled level for every 20 anions, which in oxides usually puts it 0.2 to 0.7 eV under the highest, and with nitrogen can put it further. Its conduction edge passes over up to as many empty levels that are spread over fewer than ten atoms.", "run_times": ["r²SCAN and HSE06 on the channel's crystal in our DFT code (8 atoms): 26 s on 16 vCPUs (Intel Xeon).", "melt, quench and vibrations of the glass with PET-MAD, 6 runs (117 atoms): 1,514 to 3,008 s each on 4 vCPUs (AMD EPYC, Intel Xeon).", "r²SCAN relaxation of the glass in our DFT code, 6 runs (117 atoms): 183 to 1,057 s each on 16 vCPUs (AMD EPYC).", "levels of the glass in our DFT code, once with HSE06 and twice with dielectric-dependent PBE0, 6 runs (117 atoms): 254 to 480 s each on 16 vCPUs (AMD EPYC).", "melt and quench of the insulator on the channel with PET-MAD, 10 runs (234 atoms): 534 to 1,705 s each on 16 vCPUs (AMD EPYC, Intel Xeon).", "r²SCAN relaxation of the stack in our DFT code, 10 runs (234 atoms): 142 to 452 s each on 16 vCPUs (AMD EPYC, Intel Xeon)."]}